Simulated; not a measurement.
{"material": "amorphous SiO₂/largely crystalline HfO₂ with an oxide layer of 50% Gd and 50% Ge", "family": "dipole layers between amorphous silica and largely crystalline hafnia", "design": {"dopant": "Ge", "codopant": "Gd", "share": 50}, "added_cations_1e14_per_cm2": {"Gd": 3.63, "Ge": 3.63}, "method": "Learned potentials made this structure. NEP89 quenched the two films, and PET-MAD relaxed them, and then, with every mass set to 25 u, melted the middle of the stack at 5000 K, held it at 3200 K for 4.5 ps, cooled it to 1400 K in 9 ps and then to 100 K, and relaxed it. r²SCAN in VASP at 420 eV (PAW, Γ point, dipole correction) then relaxed it for up to 12 steps, towards 0.12 eV/Å. Atoms tagged 0 stayed where the potentials put them, and those tagged 2 moved as one body. A threshold shift is the vacuum step of a blank, which is the same stack with a layer of HfO₂, less this stack's. The learned potential is poor for open 4f shells, so it melted Y in place of Gd, and only the DFT relaxation tells the two apart. There Gd is trivalent, with its 4f electrons held in the core, so their levels are left out of the gap. Our DFT code has no PAW file of Eu, Gd or Yb with 4f in the core, so VASP calculated these cells. The undoped ones are our DFT code's.", "check_against_measurements": "This method missed its check: for six elements, differences between mean shifts were 0.32 V off, where 0.25 was allowed and predicting no change gives 0.44. That supports a large change's direction, and not its size. The other quantities are unchecked. Measured with Gd alone, in other stacks: about −0.35 V from a cap of unknown dose, though +0.11 V without the gate's silicon overlayer (Caraveo-Frescas et al., Applied Physics Letters, 2012). No measured shift was compared for Ge.", "limits": "There is no silicon channel, gate metal or fixed charge, and the layer was put at the interface by hand. The potentials have no explicit long-range electrostatics. PET-MAD's energies favour large dipoles more than r²SCAN's do, so it probably exaggerates differences between layers. The slab's free faces can set its gap. The melt's height is fixed by an assumed volume for each oxide, which the added thickness mostly repeats.", "note": "This is one small glass. Its step scatters from glass to glass by 0.6 to 1.2 V, depending on the layer, so only the mean of many is a prediction. A state's shares are of its weight inside VASP's PAW spheres, and another division would give other shares.", "zero_of_the_shifts": "The blank only adds HfO₂ to HfO₂, which should shift nothing, yet its vacuum step lies 0.26 ± 0.05 V from that of the stack with no layer, for an unknown cause. So the zero of these shifts is unsure by about that much, and those from the blank were mostly more negative than the measured ones.", "threshold_shift_of_all_cells_V": {"mean": -0.28, "standard_error": 0.069, "cells": 125, "mean_from_the_stack_with_no_layer": -0.024}, "r2SCAN": {"vacuum_step_hafnia_less_silica_eV": -1.147, "slab_gap_eV": 4.331, "highest_filled_state_shares": {"Si": 0.0, "O": 0.95, "Hf": 0.04, "Gd": 0.0, "Ge": 0.01}, "lowest_empty_state_shares": {"Si": 0.0, "O": 0.15, "Hf": 0.85, "Gd": 0.0, "Ge": 0.0}, "threshold_shift_V": -0.685, "largest_force_left_eV_per_angstrom": 0.202, "dopants": {"Gd": {"effective_coordination_number": 5.18, "oxygen_bond_angstrom": 2.287, "share_of_its_oxygens_on_Si": 0.47, "share_of_its_oxygens_on_Hf": 0.41}, "Ge": {"effective_coordination_number": 4.16, "oxygen_bond_angstrom": 1.779, "share_of_its_oxygens_on_Si": 0.27, "share_of_its_oxygens_on_Hf": 0.47}}, "Si_O_Si_bridges": 42, "oxygens_on_one_Si": 12, "O_O_bonds": 0}, "structure_from_the_learned_potentials": {"cell_angstrom": [10.5, 10.5, 29.0], "elements": "Si O O O O Si O Si O O O O O O O O Si O O O O Si Si O Si Si Si Si O O O O O O O O O Si O O O Si Si O O O Si O Si Si Si Si O O Si O O O O O O O Si Si O O Si Si O Si O O Hf O O O Hf O O Hf O Hf Hf Hf O O O Hf Hf Hf O O O O O O O O O O O Hf O Hf Hf O O O Hf Hf O Hf O Hf O O O O O Hf Hf O O O O O Hf O O O O Hf Hf O Hf O O O O O O O Hf Hf O O Gd O Ge O O O O O O O Gd O O Ge Gd Ge Gd O O Ge", "tags": "1111100110011010000000000111011101111111110010011001101101101011000000012121111111212112121212121221222211211111112122222122211122122111222212221111111111111111111111", "positions_angstrom": [[2.577, 9.56, 10.755], [6.038, 4.104, 11.415], [7.1, 10.248, 12.244], [2.646, 7.957, 10.646], [4.018, 10.356, 10.311], [8.188, 0.898, 6.698], [1.486, 5.811, 5.05], [5.026, 7.314, 14.119], [10.093, 6.143, 12.661], [5.612, 6.841, 7.046], [10.018, 4.666, 8.309], [8.324, 3.341, 10.137], [7.909, 5.521, 13.881], [2.063, 1.444, 7.67], [8.69, 9.16, 10.337], [3.98, 1.221, 5.721], [5.26, 0.381, 6.292], [0.76, 6.857, 7.365], [5.217, 0.581, 7.892], [10.128, 4.132, 5.802], [8.543, 2.496, 7.025], [6.962, 6.324, 7.845], [1.515, 7.2, 5.959], [6.756, 0.891, 5.886], [4.861, 9.972, 9.0], [2.616, 6.332, 10.77], [9.825, 2.747, 10.561], [9.999, 0.91, 13.178], [9.312, 0.175, 5.724], [5.047, 5.898, 13.324], [8.048, 5.728, 11.19], [3.814, 3.613, 12.766], [3.102, 7.544, 6.172], [2.597, 10.081, 12.234], [6.39, 1.574, 15.124], [6.483, 7.678, 14.792], [6.249, 9.427, 9.611], [0.619, 4.92, 12.445], [1.51, 10.238, 9.794], [10.494, 1.804, 9.333], [6.627, 5.349, 9.124], [7.951, 1.277, 15.597], [1.259, 4.335, 5.763], [4.125, 8.691, 8.307], [1.719, 5.788, 9.542], [7.865, 5.227, 6.979], [2.407, 1.551, 6.039], [8.128, 7.876, 12.609], [8.516, 6.327, 12.588], [0.943, 5.465, 8.186], [9.067, 4.085, 7.058], [7.748, 9.164, 9.031], [8.9, 1.277, 14.301], [0.387, 9.993, 7.589], [8.384, 9.339, 11.954], [9.755, 9.899, 12.623], [1.448, 0.438, 5.343], [9.687, 1.83, 11.877], [0.359, 8.42, 17.849], [7.754, 7.709, 8.277], [0.254, 3.984, 11.128], [8.077, 10.421, 8.044], [7.246, 4.571, 10.428], [4.703, 4.783, 12.128], [0.643, 8.482, 5.406], [5.111, 9.277, 5.967], [0.287, 9.986, 5.965], [4.492, 8.036, 6.85], [2.027, 2.975, 5.306], [0.948, 0.635, 8.59], [1.867, 4.512, 7.266], [1.947, 5.802, 12.136], [8.412, 9.738, 22.412], [3.929, 0.701, 14.288], [4.532, 9.731, 23.898], [6.272, 1.361, 18.607], [10.254, 1.029, 19.878], [7.937, 10.412, 16.451], [6.862, 5.598, 16.663], [2.095, 6.01, 18.38], [3.836, 2.37, 16.28], [4.681, 7.954, 19.774], [0.578, 0.976, 23.509], [2.034, 9.815, 18.459], [7.297, 0.989, 22.129], [8.676, 6.216, 20.264], [8.237, 7.981, 18.378], [5.829, 0.984, 23.523], [7.329, 6.112, 18.57], [3.17, 6.222, 22.418], [5.909, 9.611, 19.785], [1.723, 9.724, 23.936], [5.899, 6.342, 19.981], [4.532, 6.225, 23.9], [9.231, 6.594, 15.979], [1.724, 6.221, 23.937], [0.687, 9.664, 20.001], [6.977, 6.237, 23.95], [1.727, 2.722, 23.936], [0.931, 4.261, 18.18], [4.582, 4.481, 21.935], [0.58, 7.974, 23.513], [4.578, 0.979, 21.937], [0.579, 4.474, 23.512], [2.328, 2.62, 17.814], [3.427, 0.875, 18.362], [4.535, 2.733, 23.892], [2.738, 9.497, 16.464], [7.756, 2.766, 18.401], [9.817, 8.036, 19.755], [1.37, 2.905, 16.122], [4.732, 0.837, 19.825], [0.764, 2.739, 20.15], [10.162, 4.437, 19.849], [9.825, 0.988, 21.925], [3.876, 2.719, 20.251], [9.829, 7.982, 21.93], [4.582, 7.973, 21.94], [9.782, 9.737, 23.883], [5.828, 4.484, 23.525], [8.415, 6.237, 22.418], [8.796, 0.981, 18.548], [7.3, 7.985, 22.132], [6.978, 2.735, 23.945], [6.974, 9.735, 23.942], [8.622, 9.686, 20.261], [4.662, 4.564, 19.841], [5.577, 7.836, 17.859], [2.051, 0.974, 22.121], [9.783, 6.232, 23.891], [8.668, 2.866, 20.248], [8.413, 2.738, 22.414], [3.168, 9.725, 22.419], [3.382, 9.671, 20.23], [7.448, 9.943, 18.387], [8.884, 4.596, 18.212], [9.826, 4.486, 21.929], [2.055, 7.972, 22.128], [7.3, 4.491, 22.134], [2.051, 4.473, 22.123], [0.989, 1.022, 18.164], [9.785, 2.734, 23.885], [5.831, 7.981, 23.527], [3.168, 2.725, 22.414], [0.418, 8.568, 14.884], [4.089, 5.675, 10.867], [5.032, 10.458, 12.488], [4.528, 8.548, 13.223], [7.557, 6.425, 15.344], [4.001, 7.356, 15.426], [1.215, 6.218, 16.524], [8.436, 2.636, 16.439], [3.438, 4.491, 18.217], [3.15, 7.876, 18.268], [3.363, 6.203, 20.234], [0.747, 4.1, 13.829], [10.263, 4.308, 16.18], [0.658, 6.328, 19.725], [6.354, 4.136, 18.902], [0.172, 7.634, 16.26], [2.478, 2.678, 14.244], [4.852, 1.03, 15.787], [2.173, 9.577, 14.284], [0.991, 1.015, 13.816], [5.27, 10.032, 16.637], [4.282, 8.496, 16.767]]}, "structure_after_r2SCAN": {"cell_angstrom": [10.5, 10.5, 29.0], "elements": "Si O O O O Si O Si O O O O O O O O Si O O O O Si Si O Si Si Si Si O O O O O O O O O Si O O O Si Si O O O Si O Si Si Si Si O O Si O O O O O O O Si Si O O Si Si O Si O O Hf O O O Hf O O Hf O Hf Hf Hf O O O Hf Hf Hf O O O O O O O O O O O Hf O Hf Hf O O O Hf Hf O Hf O Hf O O O O O Hf Hf O O O O O Hf O O O O Hf Hf O Hf O O O O O O O Hf Hf O O Gd O Ge O O O O O O O Gd O O Ge Gd Ge Gd O O Ge", "tags": "1111100110011010000000000111011101111111110010011001101101101011000000012121111111212112121212121221222211211111112122222122211122122111222212221111111111111111111111", "positions_angstrom": [[2.591, 9.57, 10.763], [6.017, 4.1, 11.404], [7.099, 10.295, 12.181], [2.629, 7.957, 10.667], [4.026, 10.355, 10.315], [8.188, 0.898, 6.698], [1.486, 5.811, 5.05], [4.999, 7.384, 13.994], [10.038, 6.16, 12.661], [5.612, 6.841, 7.046], [10.018, 4.666, 8.309], [8.287, 3.33, 10.094], [7.826, 5.496, 13.832], [2.063, 1.444, 7.67], [8.697, 9.146, 10.323], [3.98, 1.221, 5.721], [5.26, 0.381, 6.292], [0.76, 6.857, 7.365], [5.217, 0.581, 7.892], [10.128, 4.132, 5.802], [8.543, 2.496, 7.025], [6.962, 6.324, 7.845], [1.515, 7.2, 5.959], [6.756, 0.891, 5.886], [4.861, 9.972, 9.0], [2.584, 6.332, 10.779], [9.781, 2.738, 10.54], [9.89, 0.901, 13.152], [9.312, 0.175, 5.724], [5.02, 5.928, 13.273], [8.038, 5.71, 11.162], [3.819, 3.599, 12.793], [3.102, 7.544, 6.172], [2.563, 10.098, 12.236], [6.188, 1.38, 14.949], [6.399, 7.664, 14.809], [6.25, 9.417, 9.586], [0.554, 4.926, 12.439], [1.536, 10.244, 9.779], [10.485, 1.802, 9.329], [6.605, 5.345, 9.11], [7.754, 1.189, 15.501], [1.259, 4.335, 5.763], [4.125, 8.691, 8.307], [1.695, 5.793, 9.547], [7.865, 5.227, 6.979], [2.407, 1.551, 6.039], [8.047, 7.872, 12.576], [8.457, 6.33, 12.566], [0.943, 5.465, 8.186], [9.067, 4.085, 7.058], [7.748, 9.162, 9.025], [8.761, 1.257, 14.251], [0.387, 9.993, 7.589], [8.342, 9.331, 11.927], [9.717, 9.878, 12.612], [1.448, 0.438, 5.343], [9.606, 1.817, 11.847], [0.176, 8.337, 17.817], [7.754, 7.709, 8.277], [0.192, 3.98, 11.13], [8.077, 10.421, 8.044], [7.219, 4.561, 10.409], [4.683, 4.775, 12.123], [0.643, 8.482, 5.406], [5.111, 9.277, 5.967], [0.287, 9.986, 5.965], [4.492, 8.036, 6.85], [2.027, 2.975, 5.306], [0.948, 0.635, 8.59], [1.867, 4.512, 7.266], [1.895, 5.797, 12.139], [8.267, 9.661, 22.308], [3.721, 0.628, 14.37], [4.386, 9.654, 23.795], [6.075, 1.308, 18.541], [10.06, 0.95, 19.77], [7.752, 10.331, 16.367], [6.691, 5.482, 16.598], [1.911, 5.96, 18.325], [3.736, 2.36, 16.352], [4.506, 7.874, 19.681], [0.432, 0.9, 23.405], [1.838, 9.746, 18.414], [7.152, 0.912, 22.025], [8.497, 6.133, 20.171], [8.034, 7.909, 18.314], [5.683, 0.907, 23.419], [7.15, 6.026, 18.499], [3.024, 6.145, 22.314], [5.715, 9.53, 19.653], [1.577, 9.647, 23.833], [5.72, 6.269, 19.892], [4.386, 6.149, 23.796], [9.062, 6.513, 15.998], [1.578, 6.145, 23.833], [0.493, 9.596, 19.938], [6.831, 6.161, 23.847], [1.581, 2.646, 23.832], [0.738, 4.251, 18.102], [4.436, 4.405, 21.831], [0.434, 7.898, 23.41], [4.432, 0.902, 21.833], [0.433, 4.398, 23.409], [2.104, 2.559, 17.856], [3.19, 0.817, 18.343], [4.389, 2.657, 23.788], [2.543, 9.451, 16.443], [7.56, 2.689, 18.335], [9.631, 7.972, 19.673], [1.234, 2.828, 16.125], [4.547, 0.757, 19.739], [0.628, 2.659, 19.952], [9.98, 4.377, 19.75], [9.679, 0.912, 21.822], [3.705, 2.649, 20.164], [9.683, 7.906, 21.826], [4.436, 7.897, 21.836], [9.636, 9.661, 23.78], [5.683, 4.407, 23.421], [8.269, 6.161, 22.314], [8.585, 0.907, 18.464], [7.154, 7.909, 22.028], [6.832, 2.658, 23.841], [6.829, 9.658, 23.838], [8.445, 9.621, 20.172], [4.486, 4.498, 19.754], [5.36, 7.697, 17.76], [1.905, 0.897, 22.017], [9.638, 6.155, 23.787], [8.531, 2.776, 20.165], [8.267, 2.662, 22.31], [3.022, 9.648, 22.316], [3.216, 9.582, 20.153], [7.253, 9.868, 18.286], [8.693, 4.495, 18.144], [9.681, 4.409, 21.825], [1.91, 7.896, 22.024], [7.154, 4.414, 22.03], [1.906, 4.397, 22.019], [0.77, 0.91, 18.065], [9.64, 2.657, 23.782], [5.685, 7.905, 23.423], [3.022, 2.649, 22.311], [0.17, 8.541, 14.863], [4.04, 5.642, 10.861], [5.033, 10.632, 12.556], [4.69, 8.597, 13.01], [7.409, 6.348, 15.315], [3.841, 7.518, 15.191], [1.094, 6.183, 16.448], [8.143, 2.552, 16.369], [3.234, 4.436, 18.175], [2.96, 7.81, 18.203], [3.192, 6.137, 20.154], [0.654, 4.096, 13.822], [10.085, 4.219, 16.085], [0.466, 6.268, 19.657], [6.186, 4.067, 18.858], [-0.005, 7.567, 16.219], [2.398, 2.649, 14.256], [4.679, 0.979, 15.834], [1.96, 9.536, 14.252], [0.864, 1.019, 13.818], [5.099, 9.987, 16.707], [4.088, 8.449, 16.701]]}, "run_times": ["melt and quench of 2 cells with the learned potential PET-MAD, 64 runs (166 atoms): 2,104 to 4,694 s each on 4 vCPUs (AMD EPYC, Intel Xeon).", "r²SCAN relaxation in VASP, 128 runs (166 atoms): 551 to 18,823 s each on 16 vCPUs (AMD EPYC, Intel Xeon).", "HSE06 single point in VASP, 4 runs (166 atoms): 1,430 to 2,333 s each on 16 vCPUs (AMD EPYC, Intel Xeon)."]}